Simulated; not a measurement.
{"formula": "PrErH2Cl4", "space_group": "P-6m2", "property": "point defect", "of": {"defect": "O on Cl's site", "site": ["Cl", "2i", "2/3", "1/3", 0.1424]}, "method": {"name": "HSE06 supercell at one k-point, with the atoms held where r²SCAN+rVV10 left them after a search in PBEsol, and corrected for its size", "program": "VASP 6.6.1, with our DFT code for the band gap and the permittivities, and pydefect 0.10.1 for the correction"}, "notes": ["Charges from +1 to −1 were calculated, in a supercell of 56 atoms whose images lie 10.1 Å apart. There, at one mean-value k-point, away from Γ, VASP relaxed twelve defect structures with PBEsol, and then, with r²SCAN+rVV10, the best at each charge that the defect held. A relaxation stops, often at its first step in the second functional, once it is predicted to gain under 4 meV more in the first or 8 meV in the second, and that gain is counted. One that runs out of steps may have up to 50 meV left. The size correction (after Kumagai and Oba) uses a static permittivity of 3.8 to 8.7 by axis. Of two sites it is on the one that is lowest at a charge of −1, by 0.07 eV in PBEsol. Its other charges were started only there, and on another site its levels may differ.", "VASP then ran HSE06 on three of the defect's structures and on the perfect cell, with the atoms held. Those are the states that were stable in r²SCAN or might become so, and the hybrid hasn't tested any other charge. The valence-band top is the perfect cell's highest level, moved by r²SCAN's step from its k-point to the true top, and the gap of 5.0 eV is HSE06's by our DFT code. The 4f electrons of Pr and Er are held in the core, so any band edge, level or trapping that they would bring is left out.", "Only the nearest neighbours are listed, so longer bonds may be left out.", "The remaining notes are on the crystal's structure and ground state.", "Pr and Er are calculated as trivalent, with their 4f electrons held in the core, so those moments and levels are left out. Their PAW files are pslibrary's, regenerated with an added f projector that was set by agreement with VASP.", "The gap in r²SCAN+rVV10 is usually too narrow, but the 4f levels that are left out, above all Pr's and Tb's, can really lie inside a wide gap, and make the real one narrower still."], "caution": "Some of these results are doubtful; see the notes after them.", "structure": {"cell": {"a": 3.813, "c": 12.943}, "sites": [["Pr", "1a", 0, 0, 0], ["Er", "1b", 0, 0, 0.5], ["H", "1c", "1/3", "2/3", 0], ["H", "1f", "2/3", "1/3", 0.5], ["Cl", "2h", "1/3", "2/3", 0.3691], ["Cl", "2i", "2/3", "1/3", 0.1424]], "relaxed_in": "r²SCAN+rVV10", "starting_structure": "a calculated one from the Open Quantum Materials Database"}, "values": {"host_band_gap_eV": 5.0, "stable_charges": [1, -1], "further_charges_may_be_stable": true, "transition_levels": [{"charges": "+1/-1", "above_valence_band_eV": 2.95, "below_conduction_band_eV": 2.04}]}, "ground_state": {"method": "r²SCAN+rVV10", "program": "our DFT code", "energy_above_hull_meV_per_atom": 31, "magnetic_order_without_4f_moments": "none"}, "notes_on_the_results": {"notes": ["As the Fermi level rises through the gap, the defect's charge goes from +1 to −1. (+1/−1) lies 2.95 eV above the valence-band top and 2.04 eV below the conduction-band bottom. It takes more than one electron at once, but there the charge 0 lies 0.03 eV higher, so near that a negative U isn't shown.", "Counting from the valence-band top, the study from r²SCAN+rVV10's energies, in the same gap, has (+1/0) at 2.78 eV; (0/−1) at 2.85 eV.", "At a charge of −1, it has 3 Pr at 2.30 Å and 3 H at 2.53 Å, where Cl had 3 Pr at 2.87 Å and 3 H at 2.87 Å, and lies 0.8 Å off the site. At a charge of +1, it has 3 H at 0.98 to 2.66 Å and 3 Pr at 2.44 to 2.60 Å, where Cl had 3 Pr at 2.87 Å and 3 H at 2.87 Å, and lies 0.7 Å off the site, and one H atom has moved 2.8 Å towards the defect's site.", "HSE06 often makes so wide a gap too narrow, by a few tenths of an eV or, in the widest, by over 2 eV, so levels may lie further from one edge or both than is given, and one just inside the true gap may be missed."], "on_the_method": {"known_error": "Only two deep acceptors' levels were checked, which were 0.06 and 0.13 eV deeper than measured."}}, "run_times": {"this_property": ["Our DFT code, r²SCAN single point, 2 runs (8 atoms): 4 s (72 k-points) and 5 s (300 k-points) on 4 vCPUs (AMD EPYC).", "Our DFT code, r²SCAN single point with band energies, 3 runs (8 atoms): from 8 s (72 k-points, bands at 8 k-points) to 15 s (72 k-points, bands at 64 k-points) on 4 vCPUs (Intel Xeon), summing to 31 s.", "Our DFT code, HSE06 single point with band energies (8 atoms, 50 k-points, bands at 1 k-point): 13 s on 16 vCPUs (AMD EPYC).", "Our DFT code, r²SCAN DFPT Γ-point phonons, permittivity and Born charges with their ground state (8 atoms, 72 k-points, 72-point k-mesh for the field's response in a reduced basis, 200-point k-mesh for the sum of the electric susceptibility): 1.7 min on 4 vCPUs (AMD EPYC).", "pydefect, finite-size charge corrections, 13 runs: 2 to 4 s each on 4 vCPUs, summing to 33 s.", "Its runs, timed or not, include those on the perfect crystal, and the semilocal search for the defect's structures."]}}